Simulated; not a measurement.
{"material": "amorphous Ti₇₀Al₃₀ oxide", "family": "amorphous high-κ oxides", "design": {"base": "Ti", "second": "Al", "second_percent": 30, "third": null, "third_percent": 0, "fourth": null, "fourth_percent": 0, "nitrogen": 0}, "nominal_atomic_percent": {"Al": 10.53, "O": 64.91, "Ti": 24.56}, "method": "One cell of this glass, which learned potentials quenched from the melt and DFT then relaxed. One cell's values scatter about the glass's. Springs kept the hot anions from pairing. So fast a quench leaves more disorder than a real glass has, and the composition may really crystallise or unmix. VASP then calculated the cells in r²SCAN+rVV10 at one k-point, without spin. A cell counts as relaxed if no force is over 0.15 eV/Å. A learned potential proposes how the ions follow a strain or a field, and directions in which it slides are pinned. That can leave one cell's modulus a fifth too high. The moduli are Voigt's averages, an upper bound. Neighbours are counted within 1.32 times the cation's usual distance to its three nearest anions, and their means are over the cations. The mean bond length averages each kind of bond's median. The formation energy is from the elements' crystals and molecules, whose runs had their own cutoff and k-meshes, with no correction. The electrons' responses are plain r²SCAN's. The spectrum is of independent electrons on a finer mesh, with the empty bands raised by HSE06's shift. Tauc's line is fitted where α is 30,000 to 200,000 per cm, and no gap is given where it ends well below the cells' lowest transitions. The index is at 633 nm, from ε∞ in a finite field, with that spectrum's dispersion.", "check_against_measurements": {"summary": "Against measurements on dense films and bulk glasses of oxides and oxynitrides, this method's mean error, and its root-mean-square error in a change, were: density 1% low and 5% (45 cases); Young's modulus 18% low and 21% (29 cases); index 1% high and 3% (34 cases); dielectric constant κ 3% low and 37% (76 cases); Tauc gap 13% low and 23% (31 cases, and 1 with no value). Over amorphous materials of all sorts, they were 1% high and 2% for 50 bond lengths, and 1% high and 13% for 53 coordination numbers. No formation energy or thermal conductivity was compared.", "properties": {"density": {"bar": "met", "least_change_taken_as_resolved": "12%"}, "Young's modulus": {"bar": "missed, with an error in a change of 21% (23% among films), against a bar of 11% and 64% for predicting no change", "least_change_taken_as_resolved": "26%"}, "refractive index": {"bar": "missed, with an error in a change of 4.1% among films, against a bar of 3.5% and 19% for predicting no change", "least_change_taken_as_resolved": "7%"}, "dielectric constant κ": {"bar": "missed, with an error in a change of 37% (45% among films), against a bar of 15% and 90% for predicting no change", "least_change_taken_as_resolved": "57%"}, "Tauc gap": {"bar": "missed, with an error in a change of 23%, against a bar of 9% and 39% for predicting no change", "least_change_taken_as_resolved": "26%"}, "mean bond length": {"bar": "missed, with an error in a change of 2.7% among films, against a bar of 2% and 22% for predicting no change", "least_change_taken_as_resolved": "4%"}, "mean coordination number": {"bar": "missed, with an error in a change of 13% (15% among films), against a bar of 10% and 69% for predicting no change", "least_change_taken_as_resolved": "17%"}}}, "atoms_in_the_cell": {"Al": 10, "O": 63, "Ti": 24}, "density_g_per_cm3": 3.674, "youngs_modulus_gpa": 127.064, "mean_coordination": 5.294, "mean_bond_length_angstrom": 1.908, "formation_energy_ev_per_atom": -3.264, "static_dielectric_constant": 20.589, "refractive_index": 2.214, "tauc_gap_ev": 3.97, "bulk_modulus_gpa": 94.526, "shear_modulus_gpa": 49.791, "electronic_dielectric_constant": 4.645, "hse06_gap_between_levels_at_gamma_ev": 3.256, "failures": [], "structure_from_the_learned_potential": {"cubic_cell_side_angstrom": 10.31, "positions_angstrom": {"Al": [[8.247, 10.271, 6.619], [7.672, 1.935, 3.81], [8.901, 5.247, 5.023], [6.618, 4.627, 3.114], [9.958, 7.753, 5.661], [2.464, 2.67, 0.709], [0.085, 2.196, 5.258], [4.37, 9.712, 3.126], [1.88, 9.762, 4.793], [5.035, 2.048, 5.185]], "O": [[1.301, 10.161, 8.14], [4.052, 6.07, 9.954], [1.61, 8.062, 2.09], [7.133, 2.1, 8.229], [2.493, 0.906, 0.685], [6.772, 2.502, 5.242], [5.156, 0.441, 1.869], [2.645, 10.17, 3.221], [0.289, 5.974, 5.227], [1.368, 3.424, 4.47], [2.98, 9.296, 6.107], [4.889, 0.336, 4.636], [0.256, 5.903, 2.487], [4.309, 8.429, 1.672], [7.499, 4.95, 6.215], [1.411, 6.569, 0.104], [1.515, 3.435, 2.007], [0.828, 0.7, 5.041], [8.777, 9.149, 0.286], [3.28, 8.753, 9.857], [7.456, 7.371, 7.63], [6.537, 3.52, 0.086], [2.444, 7.207, 8.027], [0.791, 9.104, 0.151], [4.478, 9.779, 7.913], [1.197, 2.738, 6.848], [0.008, 7.73, 7.363], [9.193, 8.432, 2.57], [8.922, 3.703, 8.446], [6.567, 7.925, 2.803], [8.362, 4.778, 3.385], [7.027, 6.541, 10.152], [3.113, 4.757, 6.902], [5.589, 5.096, 8.283], [8.921, 1.556, 6.305], [5.729, 5.434, 1.827], [9.201, 3.651, 0.901], [9.919, 1.64, 9.424], [0.667, 5.021, 7.802], [8.964, 9.251, 5.419], [6.469, 0.054, 6.703], [8.403, 6.955, 4.965], [8.67, 9.673, 8.215], [7.685, 1.284, 0.767], [10.3, 0.61, 1.895], [5.042, 1.24, 9.833], [6.469, 8.329, 5.323], [6.243, 9.011, 9.836], [5.823, 5.732, 4.332], [6.545, 2.85, 2.729], [4.252, 8.213, 4.181], [1.933, 3.315, 9.526], [4.849, 7.193, 6.764], [3.209, 6.08, 2.376], [2.584, 5.485, 4.553], [4.087, 3.085, 4.139], [4.044, 3.117, 1.392], [1.033, 8.211, 4.604], [9.452, 6.952, 9.769], [9.359, 2.426, 3.567], [4.587, 2.114, 6.88], [9.529, 3.762, 5.766], [7.68, 0.186, 3.38]], "Ti": [[1.504, 4.583, 6.012], [5.514, 1.132, 7.976], [7.982, 3.181, 6.804], [4.768, 9.704, 0.163], [5.562, 2.157, 1.2], [10.121, 10.161, 9.184], [1.511, 6.718, 3.54], [4.02, 5.924, 7.89], [0.66, 6.633, 8.579], [7.879, 8.546, 3.914], [4.972, 9.203, 5.972], [10.22, 7.625, 1.04], [3.022, 7.158, 0.772], [6.6, 6.64, 6.218], [7.737, 7.997, 9.298], [9.932, 3.891, 2.441], [5.813, 5.293, 10.191], [0.557, 3.157, 8.445], [8.146, 2.69, 9.857], [2.816, 4.01, 3.374], [8.633, 10.301, 1.725], [1.571, 10.078, 1.665], [2.721, 9.071, 7.96], [5.064, 6.922, 3.107]]}}, "structure_relaxed_by_dft": {"cubic_cell_side_angstrom": 10.313, "positions_angstrom": {"Al": [[8.249, 10.272, 6.627], [7.674, 1.936, 3.808], [8.908, 5.246, 5.032], [6.62, 4.622, 3.117], [9.974, 7.757, 5.659], [2.467, 2.69, 0.709], [0.09, 2.192, 5.272], [4.373, 9.707, 3.132], [1.877, 9.759, 4.781], [5.038, 2.031, 5.195]], "O": [[1.315, 10.199, 8.138], [4.063, 6.1, 9.957], [1.59, 8.074, 2.057], [7.134, 2.103, 8.235], [2.481, 0.934, 0.676], [6.777, 2.487, 5.247], [5.165, 0.428, 1.876], [2.645, 10.154, 3.208], [0.296, 5.971, 5.239], [1.362, 3.419, 4.482], [2.964, 9.291, 6.101], [4.893, 0.324, 4.641], [0.276, 5.872, 2.499], [4.316, 8.427, 1.68], [7.508, 4.944, 6.228], [1.397, 6.58, 0.09], [1.515, 3.422, 2.016], [0.846, 0.704, 5.058], [8.771, 9.14, 0.305], [3.264, 8.804, 9.879], [7.461, 7.346, 7.632], [6.537, 3.519, 0.094], [2.47, 7.215, 8.049], [0.782, 9.126, 0.13], [4.476, 9.765, 7.892], [1.203, 2.744, 6.858], [0.064, 7.775, 7.358], [9.184, 8.392, 2.569], [8.918, 3.721, 8.454], [6.57, 7.93, 2.798], [8.362, 4.771, 3.398], [7.024, 6.531, 10.152], [3.104, 4.778, 6.911], [5.574, 5.066, 8.303], [8.937, 1.555, 6.33], [5.72, 5.435, 1.839], [9.205, 3.635, 0.914], [9.914, 1.654, 9.406], [0.649, 5.035, 7.793], [8.963, 9.246, 5.427], [6.474, 0.048, 6.713], [8.413, 6.954, 4.983], [8.661, 9.668, 8.227], [7.672, 1.283, 0.765], [10.289, 0.595, 1.89], [5.052, 1.223, 9.844], [6.477, 8.334, 5.319], [6.244, 9.007, 9.824], [5.834, 5.734, 4.33], [6.544, 2.848, 2.734], [4.26, 8.212, 4.193], [1.939, 3.34, 9.528], [4.866, 7.19, 6.764], [3.193, 6.131, 2.365], [2.597, 5.473, 4.537], [4.087, 3.066, 4.154], [4.052, 3.125, 1.377], [1.032, 8.211, 4.58], [9.446, 6.966, 9.751], [9.365, 2.419, 3.573], [4.579, 2.094, 6.889], [9.531, 3.76, 5.773], [7.686, 0.185, 3.39]], "Ti": [[1.506, 4.594, 6.014], [5.515, 1.117, 7.982], [7.987, 3.179, 6.809], [4.783, 9.704, 0.185], [5.57, 2.157, 1.19], [10.134, 10.175, 9.163], [1.523, 6.712, 3.521], [4.033, 5.935, 7.897], [0.66, 6.644, 8.582], [7.878, 8.552, 3.917], [4.969, 9.191, 5.978], [10.197, 7.661, 1.032], [3.008, 7.191, 0.751], [6.62, 6.641, 6.202], [7.743, 7.991, 9.297], [9.939, 3.885, 2.453], [5.803, 5.292, 10.203], [0.555, 3.169, 8.451], [8.147, 2.702, 9.847], [2.808, 3.985, 3.389], [8.61, 0.003, 1.716], [1.571, 10.092, 1.644], [2.713, 9.076, 7.951], [5.061, 6.92, 3.096]]}}, "run_times": ["melt and quench on the learned potential PET-MAD-S 1.6 (with VASP's single points, to correct its pressure), 6 runs (97 to 102 atoms): 3,220 to 7,972 s each on 4 vCPUs (AMD EPYC, Intel Xeon).", "r²SCAN+rVV10 relaxation in VASP, 6 runs (97 to 102 atoms): 790 to 5,693 s each on 16 vCPUs (AMD EPYC, Intel Xeon).", "r²SCAN response to a field in VASP, 4 runs (97 atoms): 751 to 1,903 s each on 16 vCPUs (AMD EPYC, Intel Xeon).", "r²SCAN+rVV10 force constants in VASP, 4 runs (97 atoms): 517 to 1,872 s each on 16 vCPUs (Intel Xeon).", "r²SCAN+rVV10 elastic constants in VASP, 6 runs (97 to 102 atoms): 797 to 3,746 s each on 16 vCPUs (AMD EPYC, Intel Xeon).", "HSE06 levels in VASP, 4 runs (97 atoms): 128 to 283 s each on 16 vCPUs (AMD EPYC, Intel Xeon).", "r²SCAN optical spectrum in VASP, 4 runs (97 atoms): 378 to 709 s each on 16 vCPUs (AMD EPYC, Intel Xeon).", "r²SCAN response to a field in VASP (again, by damped steps, as the Born charges had missed their sum rule) (97 atoms): 2,454 s on 16 vCPUs (AMD EPYC)."]}